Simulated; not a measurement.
{"series": "On amorphous ZrF₄, one Zr atom takes one H after another", "what_changes": "their number", "about": "These values are gathered from the members' own records, and the series may have further members that aren't given here. A pair of members is compared in the methods that have both. The methods disagree on it if two put it in opposite orders, each by more than any stated margin, and it's otherwise too close to tell if one is within that margin. Signs are counted likewise. A percentage is null where the mean size is within the margin. Agreement between methods doesn't show that they're right.", "quantities": [{"quantity": "the energy to take up the last ligand from its acid, in eV", "methods_and_checks": ["A model of a step in thermal atomic layer etching. Materials and reagents are varied systematically, so this pair needn't be a known or workable etch. Each value is the energy of its equation's right side less the left, so a large positive one is a very unfavourable step. What isn't in square brackets is a gas. Each gas is the one written molecule, though some would condense or form dimers, as those of Al and Ga do strongly. Plane-wave PAW DFT, with no zero-point terms. Learned potentials proposed the structures, r²SCAN+rVV10 converged them, and any other method is a single point on those. RPBE has no dispersion term, so can put a state that dispersion binds, as it does a large adsorbed molecule, far too high. This sort missed our check against the temperatures at which chlorosilanes and TiCl₄ begin to etch fluoride powders, which tests only an order. Over 17 cases, the energy of an atom's whole removal from one flat face in r²SCAN+rVV10 put 28 of 38 like pairs (74%) in the measured order, where the mark was 75% and chance gives 50%. Those cases rest on seven slabs, and no other ligand or sort of surface was tested. With two or more ligands on the atom, one search alone can miss a far lower form. "], "members": [{"member": "1", "note": "[surface] + H₂ → [Zr with 1 H] + HF. With 1 H, 1 H lies under the surface, and no way there was calculated. So that state's energy isn't that of binding on top. Its own record lists a doubt.", "r²SCAN+rVV10": 2.02, "HSE06-D3(BJ)": 1.84, "rev-vdW-DF2": 2.04, "ωB97M-V": 1.99}, {"member": "2", "note": "[Zr with 1 H] + H₂ → [Zr with 2 H] + HF. With 1 H, 1 H lies under the surface, and no way there was calculated. So that state's energy isn't that of binding on top. With 2 H, a form with a ligand on a neighbouring atom may lie lower. With 2 H, 2 H lie under the surface, and no way there was calculated. So that state's energy isn't that of binding on top. Its own record lists a doubt.", "r²SCAN+rVV10": 2.06, "HSE06-D3(BJ)": 1.75, "rev-vdW-DF2": 1.89, "ωB97M-V": 1.98}, {"member": "3", "note": "[Zr with 2 H] + H₂ → [Zr with 3 H] + HF. With 2 H, a form with a ligand on a neighbouring atom may lie lower. With 2 H, 2 H lie under the surface, and no way there was calculated. So that state's energy isn't that of binding on top. With 3 H, a form with a ligand on a neighbouring atom may lie lower. With 3 H, 1 H lies under the surface, and no way there was calculated. So that state's energy isn't that of binding on top. Its own record lists a doubt.", "r²SCAN+rVV10": 2.06, "HSE06-D3(BJ)": 1.76, "rev-vdW-DF2": 1.91, "RPBE": 1.63, "ωB97M-V": 1.99}, {"member": "4", "note": "[Zr with 3 H] + H₂ → [Zr with 4 H] + HF. With 3 H, a form with a ligand on a neighbouring atom may lie lower. With 3 H, 1 H lies under the surface, and no way there was calculated. So that state's energy isn't that of binding on top. With 4 H, a form with a ligand on a neighbouring atom may lie lower. With 4 H, 2 H lie under the surface, and no way there was calculated. So that state's energy isn't that of binding on top. Its own record lists a doubt.", "r²SCAN+rVV10": 2.11, "HSE06-D3(BJ)": 1.93, "rev-vdW-DF2": 2.02, "RPBE": 2.01, "ωB97M-V": 2.06}]}, {"quantity": "the energy for the atom to leave with its ligands, in eV", "methods_and_checks": ["A model of a step in thermal atomic layer etching. Materials and reagents are varied systematically, so this pair needn't be a known or workable etch. Each value is the energy of its equation's right side less the left, so a large positive one is a very unfavourable step. What isn't in square brackets is a gas. Each gas is the one written molecule, though some would condense or form dimers, as those of Al and Ga do strongly. Plane-wave PAW DFT, with no zero-point terms. Learned potentials proposed the structures, r²SCAN+rVV10 converged them, and any other method is a single point on those. RPBE has no dispersion term, so can put a state that dispersion binds, as it does a large adsorbed molecule, far too high. This sort missed our check against the temperatures at which chlorosilanes and TiCl₄ begin to etch fluoride powders, which tests only an order. Over 17 cases, the energy of an atom's whole removal from one flat face in r²SCAN+rVV10 put 28 of 38 like pairs (74%) in the measured order, where the mark was 75% and chance gives 50%. Those cases rest on seven slabs, and no other ligand or sort of surface was tested. With two or more ligands on the atom, one search alone can miss a far lower form. "], "members": [{"member": "1", "note": "[Zr with 1 H] → [vacancy] + ZrHF₃. With 1 H, 1 H lies under the surface, and no way there was calculated. So that state's energy isn't that of binding on top. Its own record lists a doubt.", "r²SCAN+rVV10": 3.2, "HSE06-D3(BJ)": 2.95, "rev-vdW-DF2": 2.55, "RPBE": 1.13, "ωB97M-V": 3.1}, {"member": "2", "note": "[Zr with 2 H] → [vacancy] + ZrH₂F₂. With 2 H, a form with a ligand on a neighbouring atom may lie lower. With 2 H, 2 H lie under the surface, and no way there was calculated. So that state's energy isn't that of binding on top. Its own record lists a doubt.", "r²SCAN+rVV10": 3.52, "HSE06-D3(BJ)": 3.4, "rev-vdW-DF2": 3.0, "ωB97M-V": 3.36}, {"member": "3", "note": "[Zr with 3 H] → [vacancy] + ZrH₃F. With 3 H, a form with a ligand on a neighbouring atom may lie lower. With 3 H, 1 H lies under the surface, and no way there was calculated. So that state's energy isn't that of binding on top. Its own record lists a doubt.", "r²SCAN+rVV10": 3.93, "HSE06-D3(BJ)": 3.93, "rev-vdW-DF2": 3.54, "ωB97M-V": 3.73}, {"member": "4", "note": "[Zr with 4 H] → [vacancy] + ZrH₄. With 4 H, a form with a ligand on a neighbouring atom may lie lower. With 4 H, 2 H lie under the surface, and no way there was calculated. So that state's energy isn't that of binding on top. Its own record lists a doubt.", "r²SCAN+rVV10": 4.4, "HSE06-D3(BJ)": 4.39, "rev-vdW-DF2": 4.08, "ωB97M-V": 4.13}]}, {"quantity": "the energy of the whole removal from this site, in eV", "methods_and_checks": ["A model of a step in thermal atomic layer etching. Materials and reagents are varied systematically, so this pair needn't be a known or workable etch. Each value is the energy of its equation's right side less the left, so a large positive one is a very unfavourable step. What isn't in square brackets is a gas. Each gas is the one written molecule, though some would condense or form dimers, as those of Al and Ga do strongly. Plane-wave PAW DFT, with no zero-point terms. Learned potentials proposed the structures, r²SCAN+rVV10 converged them, and any other method is a single point on those. RPBE has no dispersion term, so can put a state that dispersion binds, as it does a large adsorbed molecule, far too high. This sort missed our check against the temperatures at which chlorosilanes and TiCl₄ begin to etch fluoride powders, which tests only an order. Over 17 cases, the energy of an atom's whole removal from one flat face in r²SCAN+rVV10 put 28 of 38 like pairs (74%) in the measured order, where the mark was 75% and chance gives 50%. Those cases rest on seven slabs, and no other ligand or sort of surface was tested. With two or more ligands on the atom, one search alone can miss a far lower form. "], "members": [{"member": "1", "note": "[surface] + H₂ → [vacancy] + ZrHF₃ + HF. Its own record lists a doubt.", "r²SCAN+rVV10": 5.23, "HSE06-D3(BJ)": 4.79, "rev-vdW-DF2": 4.59, "ωB97M-V": 5.09}, {"member": "2", "note": "[surface] + 2 H₂ → [vacancy] + ZrH₂F₂ + 2 HF. Its own record lists a doubt.", "r²SCAN+rVV10": 7.6, "HSE06-D3(BJ)": 6.99, "rev-vdW-DF2": 6.94, "ωB97M-V": 7.34}, {"member": "3", "note": "[surface] + 3 H₂ → [vacancy] + ZrH₃F + 3 HF. Its own record lists a doubt.", "r²SCAN+rVV10": 10.08, "HSE06-D3(BJ)": 9.28, "rev-vdW-DF2": 9.39, "RPBE": 8.02, "ωB97M-V": 9.69}, {"member": "4", "note": "[surface] + 4 H₂ → [vacancy] + ZrH₄ + 4 HF. Its own record lists a doubt.", "r²SCAN+rVV10": 12.66, "HSE06-D3(BJ)": 11.67, "rev-vdW-DF2": 11.95, "RPBE": 10.46, "ωB97M-V": 12.15}]}, {"quantity": "the energy to take up the last ligand from another reagent, in eV", "methods_and_checks": ["A model of a step in thermal atomic layer etching. Materials and reagents are varied systematically, so this pair needn't be a known or workable etch. Each value is the energy of its equation's right side less the left, so a large positive one is a very unfavourable step. What isn't in square brackets is a gas. Each gas is the one written molecule, though some would condense or form dimers, as those of Al and Ga do strongly. Plane-wave PAW DFT, with no zero-point terms. Learned potentials proposed the structures, r²SCAN+rVV10 converged them, and any other method is a single point on those. RPBE has no dispersion term, so can put a state that dispersion binds, as it does a large adsorbed molecule, far too high. This sort missed our check against the temperatures at which chlorosilanes and TiCl₄ begin to etch fluoride powders, which tests only an order. Over 17 cases, the energy of an atom's whole removal from one flat face in r²SCAN+rVV10 put 28 of 38 like pairs (74%) in the measured order, where the mark was 75% and chance gives 50%. Those cases rest on seven slabs, and no other ligand or sort of surface was tested. With two or more ligands on the atom, one search alone can miss a far lower form. "], "members": [{"member": "1", "note": "[surface] + SiH₄ → [Zr with 1 H] + SiH₃F. With 1 H, 1 H lies under the surface, and no way there was calculated. So that state's energy isn't that of binding on top. Its own record lists a doubt.", "r²SCAN+rVV10": 0.86, "HSE06-D3(BJ)": 0.84, "ωB97M-V": 0.89}, {"member": "2", "note": "[Zr with 1 H] + SiH₄ → [Zr with 2 H] + SiH₃F. With 1 H, 1 H lies under the surface, and no way there was calculated. So that state's energy isn't that of binding on top. With 2 H, a form with a ligand on a neighbouring atom may lie lower. With 2 H, 2 H lie under the surface, and no way there was calculated. So that state's energy isn't that of binding on top. Its own record lists a doubt.", "r²SCAN+rVV10": 0.91, "ωB97M-V": 0.88}, {"member": "3", "note": "[Zr with 2 H] + SiH₄ → [Zr with 3 H] + SiH₃F. With 2 H, a form with a ligand on a neighbouring atom may lie lower. With 2 H, 2 H lie under the surface, and no way there was calculated. So that state's energy isn't that of binding on top. With 3 H, a form with a ligand on a neighbouring atom may lie lower. With 3 H, 1 H lies under the surface, and no way there was calculated. So that state's energy isn't that of binding on top. Its own record lists a doubt.", "r²SCAN+rVV10": 0.9, "HSE06-D3(BJ)": 0.76, "rev-vdW-DF2": 0.81, "RPBE": 0.65, "ωB97M-V": 0.88}, {"member": "4", "note": "[Zr with 3 H] + SiH₄ → [Zr with 4 H] + SiH₃F. With 3 H, a form with a ligand on a neighbouring atom may lie lower. With 3 H, 1 H lies under the surface, and no way there was calculated. So that state's energy isn't that of binding on top. With 4 H, a form with a ligand on a neighbouring atom may lie lower. With 4 H, 2 H lie under the surface, and no way there was calculated. So that state's energy isn't that of binding on top. Its own record lists a doubt.", "r²SCAN+rVV10": 0.96, "HSE06-D3(BJ)": 0.93, "rev-vdW-DF2": 0.92, "RPBE": 1.03, "ωB97M-V": 0.95}]}, {"quantity": "the energy of the whole removal from this site by that reagent, in eV", "methods_and_checks": ["A model of a step in thermal atomic layer etching. Materials and reagents are varied systematically, so this pair needn't be a known or workable etch. Each value is the energy of its equation's right side less the left, so a large positive one is a very unfavourable step. What isn't in square brackets is a gas. Each gas is the one written molecule, though some would condense or form dimers, as those of Al and Ga do strongly. Plane-wave PAW DFT, with no zero-point terms. Learned potentials proposed the structures, r²SCAN+rVV10 converged them, and any other method is a single point on those. RPBE has no dispersion term, so can put a state that dispersion binds, as it does a large adsorbed molecule, far too high. This sort missed our check against the temperatures at which chlorosilanes and TiCl₄ begin to etch fluoride powders, which tests only an order. Over 17 cases, the energy of an atom's whole removal from one flat face in r²SCAN+rVV10 put 28 of 38 like pairs (74%) in the measured order, where the mark was 75% and chance gives 50%. Those cases rest on seven slabs, and no other ligand or sort of surface was tested. With two or more ligands on the atom, one search alone can miss a far lower form. "], "members": [{"member": "1", "note": "[surface] + SiH₄ → [vacancy] + ZrHF₃ + SiH₃F. Its own record lists a doubt.", "r²SCAN+rVV10": 4.07, "HSE06-D3(BJ)": 3.8, "rev-vdW-DF2": 3.49, "ωB97M-V": 3.98}, {"member": "2", "note": "[surface] + 2 SiH₄ → [vacancy] + ZrH₂F₂ + 2 SiH₃F. Its own record lists a doubt.", "r²SCAN+rVV10": 5.29, "HSE06-D3(BJ)": 4.99, "rev-vdW-DF2": 4.74, "ωB97M-V": 5.13}, {"member": "3", "note": "[surface] + 3 SiH₄ → [vacancy] + ZrH₃F + 3 SiH₃F. Its own record lists a doubt.", "r²SCAN+rVV10": 6.61, "HSE06-D3(BJ)": 6.28, "rev-vdW-DF2": 6.09, "ωB97M-V": 6.38}, {"member": "4", "note": "[surface] + 4 SiH₄ → [vacancy] + ZrH₄ + 4 SiH₃F. Its own record lists a doubt.", "r²SCAN+rVV10": 8.03, "HSE06-D3(BJ)": 7.68, "rev-vdW-DF2": 7.55, "RPBE": 6.56, "ωB97M-V": 7.74}]}]}